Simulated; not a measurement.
{"formula": "CaMo2O4", "space_group": "Pmmn", "property": "electric field gradients and quadrupole couplings", "method": {"name": "r²SCAN+U (U = 2.7 eV on Mo)", "program": "dft", "known_error": "In our tests on 74 crystals, none a known magnet or with a U, 83 quadrupole couplings lay typically 10% from the measured ones, but small ones can be far off, and in four salts with nearly degenerate d orbitals Fe's Mössbauer splittings were mostly 1.6 to 3 times too large."}, "notes": ["The gradients are for atoms at rest. Vzz is the tensor's principal value of largest size. A coupling is the size of eQVzz/h, for the isotope's tabulated quadrupole moment Q (Stone, IAEA, INDC(NDS)-0833, 2021). A site's number counts its element's sites in the structure's order.", "The remaining notes are on the crystal's structure and ground state.", "The gap in r²SCAN+U may be too narrow, but a U on Mo or W can also open a gap in a crystal that is really a metal.", "r²SCAN+U can choose the wrong magnetic order, or give one to a crystal that really has none."], "caution": "Some of these results are doubtful; see the notes after them.", "structure": {"origin_choice": 2, "cell": {"a": 6.117, "b": 11.341, "c": 5.422}, "sites": [["Ca", "2a", 0.25, 0.25, 0.1504], ["Ca", "2b", 0.25, 0.75, 0.4701], ["Mo", "4c", 0, 0, 0], ["Mo", "4e", 0.25, 0.0117, 0.5161], ["O", "4e", 0.25, 0.1083, 0.8502], ["O", "4e", 0.25, 0.593, 0.1949], ["O", "8g", 0.0035, 0.6078, 0.6686]], "relaxed_in": "r²SCAN+U (U = 2.7 eV on Mo)", "starting_structure": "a calculated one from the Materials Project"}, "values": {"sites": {"Ca1": {"Vzz_1e21_V_per_m2": -2.96, "asymmetry": 0.91, "isotope": "43Ca", "quadrupole_coupling_size_MHz": 2.92, "highest_NQR_line_MHz": 0.57}, "Ca2": {"Vzz_1e21_V_per_m2": -3.99, "asymmetry": 0.78, "isotope": "43Ca", "quadrupole_coupling_size_MHz": 3.93, "highest_NQR_line_MHz": 0.788}, "Mo1": {"Vzz_1e21_V_per_m2": 5.77, "asymmetry": 0.28, "isotope": "95Mo", "quadrupole_coupling_size_MHz": 3.07, "highest_NQR_line_MHz": 0.908}, "Mo2": {"Vzz_1e21_V_per_m2": -5.82, "asymmetry": 0.03, "isotope": "95Mo", "quadrupole_coupling_size_MHz": 3.1, "highest_NQR_line_MHz": 0.929}, "O1": {"Vzz_1e21_V_per_m2": -1.33, "asymmetry": 0.36, "Vzz_axis": "at 50° to its shortest bond (to Mo)", "isotope": "17O", "quadrupole_coupling_size_MHz": 0.821, "highest_NQR_line_MHz": 0.24}, "O2": {"Vzz_1e21_V_per_m2": -1.45, "asymmetry": 0.99, "isotope": "17O", "quadrupole_coupling_size_MHz": 0.896, "highest_NQR_line_MHz": 0.238}, "O3": {"Vzz_1e21_V_per_m2": -1.26, "asymmetry": 0.77, "isotope": "17O", "quadrupole_coupling_size_MHz": 0.78, "highest_NQR_line_MHz": 0.214}}}, "ground_state": {"method": "r²SCAN+U", "program": "dft", "energy_above_hull_meV_per_atom": 60, "magnetic_order": "antiferromagnetic"}, "notes_on_the_results": {"notes": ["By Löwdin's projections, O1's p orbital along the axis of Vzz holds 1.70 electrons, and the two across it 1.66 each on average; O2's p orbital along the axis of Vzz holds 1.71 electrons, and the two across it 1.67 each on average; O3's p orbital along the axis of Vzz holds 1.70 electrons, and the two across it 1.67 each on average. These counts move charge from anions to cations, so they compare only between sites with like neighbours, and to about 0.03 electron. In our tests an imbalance of under 0.2 electron followed the gradient poorly.", "The gradients are those of the magnetic state, whose order, uneven filling of the orbitals or slight distortion can give a site a gradient or an asymmetry that the structure's symmetry forbids. Where it makes a site's atoms differ, the largest is given. Vzz runs from −1.26 to −0.90 at O3. An NQR line leaves out the hyperfine field of that order, which would split it.", "Where the asymmetry is near 1, Vzz's sign and axis say little.", "The remaining notes are on the crystal's structure and ground state.", "The crystal lies 60 meV per atom above another structure of this formula, one from the Materials Project in space group Pnma.", "In its magnetic order, a distortion shifts atoms by up to 0.09 Å, which is averaged out in the structure that is given.", "A U works against bonds between atoms of Mo or W, and favours moments in their place: in our tests with r²SCAN, it removed the pairs of MoO₂'s measured structure, and took the real La₂Mo₂O₇ from 9 to 67 meV per atom above the hull. Here such atoms have moments and lie near enough to bond, so those moments, the structure and any gap may be false, and the crystal may seem more stable than it is."]}, "run_times": {"this_property": ["r²SCAN+U single point with electric field gradients (28 atoms, 96 k-points, spin-polarised): 74 s on 16 vCPUs (AMD EPYC).", "r²SCAN+U single point (28 atoms, 96 k-points, spin-polarised): 96 s on 16 vCPUs (AMD EPYC).", "Together these used 45 vCPU-minutes."]}}